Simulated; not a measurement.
{"formula": "Cu2InSe2S", "space_group": "Cc", "property": "Bader charges", "method": {"name": "r²SCAN, with Bader's analysis of the density", "program": "our DFT code", "known_error": "In our tests on over 100 crystals, our DFT code's and VASP's mean charges of an element differed by 0.01 e in the median, and by about 0.3 e at most, in perchlorates, where our DFT code's match a calculation with all the electrons."}, "notes": ["Sites are numbered by element in the order of the structure's list, and are given only where an element's atoms differ by 0.05 e or more.", "A Bader charge is not an oxidation state: in a salt it's usually smaller, and in an alloy it also counts how the atoms share the space.", "Our own script averages the atoms' charges, and gives any maximum of the density on a bond between two like atoms of a non-metal or metalloid to those atoms.", "Electrons between the atoms, as in an electride, count as an atom's unless the density has a maximum there."], "values": {"mean_charges_e": {"Cu": 0.52, "In": 1.15, "Se": -0.69, "S": -0.82}, "charges_of_unlike_sites_e": {"Se1": -0.73, "Se2": -0.65}, "mean_basin_volumes_Å3": {"Cu": 14.4, "In": 20.0, "Se": 28.7, "S": 24.7}}, "structure": {"cell": {"a": 6.867, "b": 11.874, "c": 6.803, "beta": 109.13}, "sites": [["Cu", "4a", 0, 0.0886, 0], ["Cu", "4a", 0.0327, 0.246, 0.483], ["In", "4a", 0.0203, 0.4058, 0.0096], ["Se", "4a", 0.3757, 0.0958, 0.1038], ["Se", "4a", 0.4181, 0.4154, 0.1314], ["S", "4a", 0.3806, 0.2632, 0.6319]], "relaxed_in": "r²SCAN", "starting_structure": "a calculated one from the Open Quantum Materials Database"}, "ground_state": {"method": "r²SCAN", "program": "our DFT code", "energy_above_hull_meV_per_atom": 4, "magnetic_order": "none"}, "run_times": {"this_property": ["Our DFT code, r²SCAN single point with Bader charges (12 atoms, 392 k-points): 51 s on 16 vCPUs (AMD EPYC)."]}}